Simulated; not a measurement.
{"formula": "Mn8Sn2B3", "space_group": "Pmmn", "property": "relaxed structure and formation energy", "method": {"name": "r²SCAN", "program": "dft", "known_error": "On magnetic metals in our tests, it missed measured formation enthalpies by 0.08 eV per atom and volumes by 2% on average. Its competing phases and elements may have used any of our builds. Put on one zero, their energies agreed within 0.13 meV per atom in nine of ten, but about one magnetic run in fifty ended in another state."}, "notes": ["The values with spin–orbit coupling rest on a further run, with no atom moved and the spins started along c. All the others leave it out.", "The hull is built from a list of measured and predicted phases of these elements, in the same method. Most of those were relaxed by a learned potential and then loosely by DFT, which in a few left the potential's cell as it was.", "In our tests the cohesive energies of 22 transition metals missed by 0.4 eV per atom on average, and a compound carries its elements' errors in proportion.", "The states at the Fermi level are averaged over about 0.1 eV.", "A label such as Mn1 counts that element's sites, in the structure's order.", "Our list of phases has no other structure of this formula, so none was compared.", "r²SCAN puts grey tin, the reference for Sn, about 0.1 eV per atom too far below white tin, the metal (against the real difference in Mehl et al., arXiv:2010.07168). So a metal's formation energy can be about 0.1 eV too high for each Sn atom, as our fit to measured intermetallics also finds, with a wide scatter. That changes its energy above the hull only where elemental Sn is a competing phase.", "r²SCAN can give a metal moments that are too large, or that the real one lacks, and can choose the wrong order.", "r²SCAN's large moments on Mn made several metals' volumes over 5% too large in our tests."], "structure": {"origin_choice": 2, "cell": {"a": 3.06, "b": 15.692, "c": 6.969}, "sites": [["Mn", "2a", 0.25, 0.25, 0.1124], ["Mn", "2b", 0.25, 0.75, 0.2943], ["Mn", "4e", 0.25, 0.0351, 0.2444], ["Mn", "4e", 0.25, 0.1061, 0.6303], ["Mn", "4e", 0.25, 0.6661, 0.64], ["Sn", "4e", 0.25, 0.6163, 0.0358], ["B", "2a", 0.25, 0.25, 0.4858], ["B", "4e", 0.25, 0.5298, 0.5284]], "relaxed_in": "r²SCAN", "before_relaxation": {"source": "a guess, made by putting other elements into a known structure and scaling its cell", "space_group": "Pmmn", "origin_choice": 2, "cell": {"a": 3.115, "b": 15.513, "c": 6.433}, "sites": [["Mn", "2a", 0.25, 0.25, 0.074], ["Mn", "2b", 0.25, 0.75, 0.296], ["Mn", "4e", 0.25, 0.0225, 0.198], ["Mn", "4e", 0.25, 0.1053, 0.638], ["Mn", "4e", 0.25, 0.6631, 0.658], ["Sn", "4e", 0.25, 0.625, 0.036], ["B", "2a", 0.25, 0.25, 0.437], ["B", "4e", 0.25, 0.525, 0.521]]}}, "values": {"formation_energy_eV_per_atom": -0.169, "energy_above_hull_meV_per_atom": 78, "cohesive_energy_eV_per_atom": 4.09, "band_gap_eV": 0.0, "states_at_fermi_level_per_eV_per_atom": 0.41, "unenhanced_sommerfeld_coefficient_mJ_per_K2_per_mol_of_atoms": 0.96, "density_g_per_cm3": 7.04, "volume_Å3_per_atom": 12.87, "magnetic_order": "antiferromagnetic", "kind_of_order_is_decided_in_this_method": true, "net_moment_μB_per_formula_unit": 0.0, "formation_energy_with_spin_orbit_eV_per_atom": -0.169, "band_gap_with_spin_orbit_eV": 0.0, "states_at_fermi_level_with_spin_orbit_per_eV_per_atom": 0.41, "dimensions_of_bonding": 3, "is_polar": false, "nearest_neighbours_Å": {"B–B": 1.84, "Mn–B": 2.17, "Mn–Sn": 2.77}, "neighbours": {"Mn1": "1 B at 2.60 Å, 8 Mn (4 at 2.66, 2 at 3.06 and 2 at 3.22 Å) and 4 Sn at 2.79 Å", "Mn2": "2 B at 2.17 Å (90° apart), 10 Mn at 2.75 to 3.22 Å and 2 Sn at 2.77 Å", "Mn3": "3 B (2 at 2.20 and 1 at 2.23 Å), 7 Mn at 2.69 to 3.06 Å and 3 Sn (1 at 2.78 and 2 at 2.79 Å)", "Mn4": "4 B (2 at 2.24, 1 at 2.25 and 1 at 2.47 Å), 9 Mn at 2.60 to 3.06 Å and 2 Sn at 2.79 Å", "Mn5": "3 B (2 at 2.20 and 1 at 2.28 Å), 10 Mn at 2.60 to 3.06 Å and 1 Sn at 2.87 Å", "Sn": "9 Mn at 2.77 to 2.87 Å and 2 Sn at 3.06 Å", "B1": "9 Mn (6 at 2.17 to 2.20 and 3 at 2.47 to 2.60 Å)", "B2": "2 B at 1.84 Å (113° apart) and 7 Mn at 2.20 to 2.28 Å"}, "lowest_mixture_of_other_formulas": [{"formula": "MnB", "space_group": "Pnma", "share_of_atoms": 0.462, "formation_energy_eV_per_atom": -0.468, "structure_is_from": "the Materials Project"}, {"formula": "Mn3Sn", "space_group": "Pm-3m", "share_of_atoms": 0.41, "formation_energy_eV_per_atom": -0.056, "structure_is_by_analogy": true}, {"formula": "Mn3Sn2", "space_group": "Pnma", "share_of_atoms": 0.128, "formation_energy_eV_per_atom": -0.062, "structure_is_from": "the Materials Project"}], "energy_above_that_mixture_meV_per_atom": 78}, "notes_on_the_results": {"notes": ["DFT reaches this structure both by itself and after a learned potential has taken the relaxation's first steps. No distortion of lower symmetry was looked for, except any that an order of spins or orbitals brings, so the crystal may be unstable against one.", "The formation energy is relative to antiferromagnetic δ-Mn (lower in r²SCAN than its usual form), grey Sn and α-rhombohedral B.", "The Mn₃Sn in the mixture lies 17 meV per atom below a measured form, which is in space group P6_3/mmc (COD 1522909)."]}, "run_times": {"relaxation_and_ground_state": ["The learned potential PET-OMat, first guess at the structure, which DFT may not use (26 atoms): 14 s on 4 vCPUs (AMD EPYC).", "r²SCAN single point, 2 runs (26 atoms, 36 k-points, spin-polarised): 44 to 48 s each on 4 vCPUs (AMD EPYC).", "r²SCAN single point, 98 runs (spin-polarised): from 19 s to 2.5 min (both of those: 26 atoms, 140 k-points, light settings) on 16 vCPUs (AMD EPYC), summing to 60 min.", "r²SCAN relaxation, 6 runs (spin-polarised): from 26 s (26 atoms, 56 k-points, 6 steps) to 84 s (52 atoms, 72 k-points, 6 steps) on 16 vCPUs (AMD EPYC), summing to 6.7 min.", "r²SCAN single point with band energies (52 atoms, 144 k-points, bands at 91 k-points, spin-polarised): 2.8 min on 16 vCPUs (AMD EPYC).", "r²SCAN single point with density of states (52 atoms, 40 k-points, 320-point k-mesh for the density of states, spin-polarised): 1.9 min on 16 vCPUs (AMD EPYC).", "r²SCAN+SOC single point with density of states (52 atoms, 40 k-points, 320-point k-mesh for the density of states): 6.5 min on 16 vCPUs (AMD EPYC).", "Together these used 21 vCPU-hours."]}}